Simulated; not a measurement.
{"formula": "Ba(BrO3)2·H2O", "space_group": "C2/c", "property": "electric field gradients and quadrupole couplings", "method": {"name": "r²SCAN", "program": "dft", "known_error": "In our tests on 74 crystals, 83 quadrupole couplings of various elements lay typically 10% from the measured ones, and within 25% four times in five, though small ones can be far off."}, "notes": ["The gradients are for atoms at rest. Vzz is the tensor's principal value of largest size. A coupling is the size of eQVzz/h, for the isotope's tabulated quadrupole moment Q (Stone, IAEA, INDC(NDS)-0833, 2021). A site's number counts its element's sites in the structure's order.", "Our tests had no ²H. Where water or a CH₃, NH₃ or NH₄ group turns, a measured coupling is an average, and can be far smaller.", "The remaining notes are on the crystal's structure and ground state.", "The gap in r²SCAN is typically 20 to 30% too narrow, by our tests."], "caution": "Some of these results are doubtful; see the notes after them.", "structure": {"cell": {"a": 12.872, "b": 7.937, "c": 9.061, "beta": 131.64}, "sites": [["Ba", "4e", 0, 0.1404, 0.25], ["H", "8f", 0.0373, 0.2703, 0.8631], ["Br", "8f", 0.1909, 0.4716, 0.6916], ["O", "4e", 0, 0.8003, 0.25], ["O", "8f", 0.1011, 0.3485, 0.105], ["O", "8f", 0.1459, 0.0313, 0.6319], ["O", "8f", 0.189, 0.408, 0.5148]], "relaxed_in": "r²SCAN", "starting_structure": "a measured one from the Crystallography Open Database"}, "values": {"sites": {"Ba": {"Vzz_1e21_V_per_m2": 6.21, "asymmetry": 0.68, "isotope": "137Ba", "quadrupole_coupling_size_MHz": 35.4, "highest_NQR_line_MHz": 19.0}, "H": {"Vzz_1e21_V_per_m2": 3.86, "asymmetry": 0.12, "isotope": "2H", "quadrupole_coupling_size_MHz": 0.267, "highest_NQR_line_MHz": 0.208}, "Br": {"Vzz_1e21_V_per_m2": -45.9, "asymmetry": 0.03, "Vzz_axis": "at 64° to its shortest bond (to O)", "isotope": "79Br", "quadrupole_coupling_size_MHz": 343, "highest_NQR_line_MHz": 171}, "O1": {"Vzz_1e21_V_per_m2": -14.6, "asymmetry": 0.82, "isotope": "17O", "quadrupole_coupling_size_MHz": 9.04, "highest_NQR_line_MHz": 2.46}, "O2": {"Vzz_1e21_V_per_m2": 19.1, "asymmetry": 0.11, "isotope": "17O", "quadrupole_coupling_size_MHz": 11.8, "highest_NQR_line_MHz": 3.54}, "O3": {"Vzz_1e21_V_per_m2": 19.5, "asymmetry": 0.12, "isotope": "17O", "quadrupole_coupling_size_MHz": 12.1, "highest_NQR_line_MHz": 3.6}, "O4": {"Vzz_1e21_V_per_m2": 19.6, "asymmetry": 0.07, "isotope": "17O", "quadrupole_coupling_size_MHz": 12.1, "highest_NQR_line_MHz": 3.64}}}, "ground_state": {"method": "r²SCAN", "program": "dft", "energy_above_hull_meV_per_atom": 98, "magnetic_order": "none"}, "notes_on_the_results": {"notes": ["Among the atoms of Br, Vzz lies along 2 different directions.", "By Löwdin's projections, Br's p orbital along the axis of Vzz holds 1.36 electrons, and the two across it 0.95 each on average. These counts move charge from anions to cations, so they compare only between sites with like neighbours, and to about 0.03 electron. In our tests such counts followed large changes of a gradient, but not always those of about 10%.", "Where the asymmetry is near 1, Vzz's sign and axis say little."]}, "run_times": {"this_property": ["r²SCAN single point with electric field gradients (24 atoms, 108 k-points): 22 s on 16 vCPUs (Intel Xeon).", "r²SCAN single point (24 atoms, 108 k-points): 15 s on 16 vCPUs (AMD EPYC).", "Together these used 9.9 vCPU-minutes."]}}